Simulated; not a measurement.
{"formula": "Tb3Ni7B2", "space_group": "P6_3/mmc", "property": "orbital make-up of the electronic states", "method": {"name": "r²SCAN, with Löwdin's projections of the states", "program": "our DFT code", "known_error": "In our tests on 61 crystals, our DFT code and VASP agreed within 0.05 eV on a centre and 1 point on a share nine times in ten, but another choice of orbitals often changes a share by 10 to 60% of itself, and typically moves a centre by 0.1 eV, or by 0.3 for an early metal's d and 0.7 for a metal's p."}, "notes": ["Our DFT code projects the states on free atoms' orbitals, made orthogonal by Löwdin's method, and our own script averages over energy, so counts and shares are approximate.", "A shell's centre is the mean energy of the middle 80% of its filled states, over all its element's atoms, and its marks are the means around their 10% and 90% points. Its count includes its share of the bonds, so a formally empty shell has one too.", "Energies are from the Fermi level, and states are counted down to −12 eV, or −17 for Tb 5d and B 2p. A shell may have gaps between its marks, so its centre is a mean and needn't be a level. Weight in a distant band can pull a mark far out, and the centre too.", "Densities of states are of both spins, and are converged to about 5%, except beside narrow peaks and in dips. Those at the Fermi level are averaged over about 0.1 eV, so beside a steep edge they take in its tail.", "The rest of the states lies in shells that aren't named, such as most elements' outer s, or in no orbital, as between the atoms. Most metals' empty p shells aren't projected on, so their neighbours' counts and shares take in part of that weight.", "The d shell of Tb is wide enough to take in part of the neighbours' states, so its weight in the filled states and at the Fermi level can be too high.", "The remaining notes are on the crystal's structure and ground state.", "Tb is calculated as trivalent, with its 4f electrons held in the core, so their moment and levels are left out. Its PAW file is pslibrary's, regenerated with an added f projector that was set by agreement with VASP."], "structure": {"cell": {"a": 5.055, "c": 14.172}, "sites": [["Tb", "2c", "1/3", "2/3", 0.25], ["Tb", "4f", "1/3", "2/3", 0.0316], ["Ni", "2a", 0, 0, 0], ["Ni", "12k", 0.1653, 0.3306, 0.6496], ["B", "2b", 0, 0, 0.25], ["B", "2d", "1/3", "2/3", 0.75]], "relaxed_in": "r²SCAN", "starting_structure": "a calculated one from the Materials Project"}, "values": {"filled_shells": {"Tb 5d": {"electrons_per_atom": 2.4, "centre_eV": -2.81, "lower_mark_eV": -5.7, "upper_mark_eV": -0.7}, "Ni 3d": {"electrons_per_atom": 8.8, "centre_eV": -2.42, "lower_mark_eV": -4.1, "upper_mark_eV": -1.2}, "B 2p": {"electrons_per_atom": 2.7, "centre_eV": -4.46, "lower_mark_eV": -6.6, "upper_mark_eV": -1.4}}, "states_at_the_fermi_level_per_eV_per_atom": 0.46, "mean_states_per_eV_per_atom_in_ranges_from_the_fermi_level": {"−1.5 to 0 eV": 0.72, "−0.3 to 0 eV": 0.33, "0 to 0.3 eV": 0.56, "0 to 1.5 eV": 0.65}, "shares_at_the_fermi_level_percent": {"Ni 3d": 52, "Tb 5d": 23, "B 2p": 10, "the rest": 15}, "states_at_the_fermi_level_per_eV_per_atom_of_its_element": {"Tb 5d": 0.43, "Ni 3d": 0.41, "B 2p": 0.28}}, "ground_state": {"method": "r²SCAN", "program": "our DFT code", "energy_above_hull_meV_per_atom": 0, "magnetic_order_without_4f_moments": "none"}, "notes_on_the_results": {"notes": ["Within 1.5 eV of the Fermi level the density of states, per eV and atom and averaged over about 0.1 eV, is highest (2.01) at the lower end of that range. Within 1.5 eV of the Fermi level it is lowest (0.29) at −0.30 eV."]}, "run_times": {"this_property": ["Our DFT code, r²SCAN single point with density of states (24 atoms, 192 k-points, 1,125-point k-mesh for the density of states): 58 s on 16 vCPUs (AMD EPYC)."]}}